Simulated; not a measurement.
{"formula": "Ba3Co4Ga4", "space_group": "I-42m", "property": "relaxed structure and formation energy", "method": {"name": "r²SCAN", "program": "dft", "known_error": "On magnetic metals in our tests, it missed measured formation enthalpies by 0.08 eV per atom and volumes by 2% on average. Its competing phases and elements may have used any of our builds. Put on one zero, their energies agreed within 0.13 meV per atom in nine of ten, but about one magnetic run in fifty ended in another state."}, "notes": ["A learned potential took the relaxation's first steps, and DFT finished it. No distortion of lower symmetry was looked for, except any that an order of spins or orbitals brings, so the crystal may be unstable against one.", "The hull is built from a list of measured and predicted phases of these elements, in the same method. Most of those were relaxed by a learned potential and then loosely by DFT, which in a few left the potential's cell as it was.", "In our tests the cohesive energies of 22 transition metals missed by 0.4 eV per atom on average, and a compound carries its elements' errors in proportion.", "The states at the Fermi level are averaged over about 0.1 eV.", "A label such as Ba1 counts that element's sites, in the structure's order.", "The formation energy is relative to bcc Ba, ferromagnetic fcc Co (lower in r²SCAN than its usual form) and α-Ga.", "Our list of phases has no other structure of this formula, so none was compared.", "r²SCAN puts the magnetic metals Cr, Fe and Co too low in energy beside many of their compounds, so one that has been made can seem unstable, most of all where that element is among its competing phases. In our tests, the formation energies of CoSb, Co₂P, Zr₂Co, HfCo₂, FeGe, FeSi and Cr₃Si lay about 0.1 to 0.2 eV per atom above measured ones, but those of Pt's alloys with Cr or Fe (CrPt₃, FePt, FePt₃ and Fe₃Pt) lay about as far below.", "r²SCAN can give a metal moments that are too large, or that the real one lacks, and can choose the wrong order."], "caution": "Some of these results are doubtful; see the notes after them.", "structure": {"cell": {"a": 7.691, "c": 8.079}, "sites": [["Ba", "2a", 0, 0, 0], ["Ba", "4c", 0, 0.5, 0], ["Co", "8i", 0.1083, 0.1083, 0.3783], ["Ga", "8i", 0.1987, 0.1987, 0.7017]], "relaxed_in": "r²SCAN", "before_relaxation": {"source": "a calculated one from the Alexandria database", "space_group": "I-43m", "cell": {"a": 7.775}, "sites": [["Ba", "6b", 0, 0.5, 0.5], ["Co", "8c", 0.112, 0.112, 0.112], ["Ga", "8c", 0.3022, 0.3022, 0.3022]]}}, "values": {"formation_energy_eV_per_atom": -0.107, "energy_above_hull_meV_per_atom": 229, "cohesive_energy_eV_per_atom": 3.41, "band_gap_eV": 0.0, "states_at_fermi_level_per_eV_per_atom": 0.6, "unenhanced_sommerfeld_coefficient_mJ_per_K2_per_mol_of_atoms": 1.41, "density_g_per_cm3": 6.44, "volume_Å3_per_atom": 21.72, "magnetic_order": "antiferromagnetic", "kind_of_order_is_decided_in_this_method": false, "net_moment_μB_per_formula_unit": 0.0, "dimensions_of_bonding": 3, "is_polar": false, "nearest_neighbours_Å": {"Co–Co": 2.36, "Co–Ga": 2.54, "Ba–Ga": 3.22}, "neighbours": {"Ba1": "8 Ga (4 at 3.24 and 4 at 3.66 Å), 4 Co at 3.28 Å and 4 Ba at 3.85 Å", "Ba2": "8 Ga (4 at 3.22 and 4 at 3.68 Å), 4 Co at 3.28 Å and 4 Ba (2 at 3.85 and 2 at 4.04 Å)", "Co": "3 Co (1 at 2.36 and 2 at 2.58 Å), 4 Ga (3 at 2.54 and 1 at 2.79 Å) and 3 Ba at 3.28 Å", "Ga": "4 Co (3 at 2.54 and 1 at 2.79 Å) and 6 Ba (3 at 3.22 to 3.24 and 3 at 3.66 to 3.68 Å)"}, "lowest_mixture_of_other_formulas": [{"formula": "Ba5Ga6", "space_group": "P6_3/mcm", "share_of_atoms": 0.5, "formation_energy_eV_per_atom": -0.515, "structure_is_from": "the Materials Project"}, {"formula": "Co", "share_of_atoms": 0.364}, {"formula": "BaGa2", "space_group": "P6/mmm", "share_of_atoms": 0.136, "formation_energy_eV_per_atom": -0.577, "structure_is_from": "the Materials Project"}], "energy_above_that_mixture_meV_per_atom": 229}, "notes_on_the_results": {"notes": ["The crystal's relaxation began in space group I-43m with 11 atoms in the primitive cell, and didn't keep that symmetry.", "The magnetic order is undecided, since the lowest states are too close to rank with confidence.", "The pattern of the opposed spins is in doubt, since the order that was lowest in rougher runs seems to lack a change of structure by which the ground state gained.", "Against the structure on which the magnetic orders were first compared, the lowest one's relaxation strains the crystal by up to 3.9% and shifts atoms by up to 0.10 Å."]}, "run_times": {"relaxation_and_ground_state": ["The learned potential PET-OMat, first guess at the structure, which DFT may not use (11 atoms): 7 s on 4 vCPUs (AMD EPYC).", "r²SCAN single point, 6 runs (11 atoms): from 10 s (6×6×6 k-mesh, light settings) to 50 s (8×8×8 k-mesh, spin-polarised) on 4 vCPUs (Intel Xeon), summing to 3.1 min.", "r²SCAN single point, 10 runs (spin-polarised): from 7 s (11 atoms, 6×6×6 k-mesh, light settings) to 52 s (22 atoms, 108 k-points, light settings) on 16 vCPUs, summing to 5.2 min.", "r²SCAN relaxation, 7 runs (spin-polarised): from 16 s (11 atoms, 6×6×6 k-mesh, 4 steps) to 52 s (11 atoms, 192 k-points, 7 steps) on 16 vCPUs, summing to 3.7 min.", "r²SCAN single point with band energies (11 atoms, 384 k-points, bands at 160 k-points, spin-polarised): 41 s on 16 vCPUs (AMD EPYC).", "Together these used 2.8 vCPU-hours."]}}